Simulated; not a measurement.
{"formula": "TlPaCl6", "space_group": "C2/m", "property": "refractive index and optical absorption", "method": {"name": "r²SCAN+rVV10 by independent particles, moved to HSE06's gap, without excitons, local fields, phonons or spin–orbit coupling", "program": "dft", "known_error": "In our tests on 54 crystals with direct gaps over 1.2 eV, it missed the refractive index measured below the gap by 3% on average, while Abbe numbers were about a quarter too high, and absorption near the edge was often only half the measured."}, "notes": ["If p, d or f levels of Tl and Pa form a band edge, spin–orbit coupling mixes them, which can brighten a weak or forbidden transition, though not one that parity forbids. r²SCAN+rVV10 misplaces the f levels of Pa, so the transitions from or to them are unreliable.", "The onsets share the error of HSE06's gap. In our three tests on gaps that end in an empty f level, HSE06 without spin–orbit coupling lay 0 to 1.1 eV above the measured optical gap.", "In our tests on five halides of Tl or Pb, HSE06's gap with the coupling was 0.4 to 1.0 eV narrower than the measured one.", "The remaining notes are on the crystal's structure and ground state.", "Few compounds of Pa have been made, so a missing competing phase is likelier than usual.", "Where empty 5f levels set the gap, that in r²SCAN+rVV10 can be far narrower than a hybrid functional's, and we haven't tested it against measurement.", "With spin–orbit coupling a gap in r²SCAN+rVV10 is usually too narrow, so it needn't be nearer the real one than the gap without."], "caution": "Some of these results are doubtful; see the notes after them.", "values": {"refractive_index_at_long_wavelengths": 1.89, "electronic_permittivity": 3.56, "refractive_index_at_589_nm": 1.94, "refractive_index_at_589_nm_by_polarisation": {"along b": 1.92, "at 4° from c": 1.94, "nearly perpendicular to the bc plane": 1.95}, "birefringence_at_long_wavelengths": 0.026, "birefringence_at_589_nm": 0.029, "abbe_number": 24, "onset_of_direct_absorption_at_1_per_μm_eV": 4.2, "onset_above_band_gap_eV": 0.27, "onset_of_direct_absorption_at_10_per_μm_eV": 4.66, "direct_absorption_at_589_nm_per_μm": 0, "efficiency_of_an_ideal_solar_cell_0.5_μm_thick_by_direct_absorption_percent": 0.0}, "structure": {"cell": {"a": 8.029, "b": 9.856, "c": 6.275, "beta": 103.24}, "sites": [["Tl", "2a", 0, 0, 0], ["Pa", "2d", 0, 0.5, 0.5], ["Cl", "4i", 0.2117, 0, 0.6044], ["Cl", "8j", 0.1144, 0.3198, 0.7869]], "relaxed_in": "r²SCAN+rVV10", "starting_structure": "a calculated one from the Alexandria database"}, "ground_state": {"method": "r²SCAN+rVV10", "program": "dft", "energy_above_hull_meV_per_atom": 0, "magnetic_order": "none"}, "notes_on_the_results": {"notes": ["Every transition is moved up by 1.32 eV, which makes the least direct gap 3.95 eV, as in HSE06. That is also its band gap, to within 0.02 eV.", "The transition across r²SCAN+rVV10's least direct gap, at Γ, is forbidden or nearly so: its Kane energy 2|p|²/m is under 0.01 eV. No transition at that point up to 3.0 eV higher has a mean Kane energy of 1 eV.", "The polarisations' onsets lie close together: their spread, from where one reaches 1 per μm to where all do, is 0.05 eV.", "Up to 11 eV, the mean ε₂, smoothed by 0.1 eV, has peaks of 3.2 at 4.8 eV, 2.4 at 5.3 eV and 7.1 at 7.8 eV.", "Spin–orbit coupling, which is left out, narrows the least direct gap by 0.26 eV, and may move the onsets by as much.", "The remaining notes are on the crystal's structure and ground state.", "The crystal's relaxation moved far from the starting structure.", "The crystal's strongest bonds, judged by their lengths, formed layers before its relaxation, and now form a three-dimensional network."]}, "run_times": {"this_property": ["HSE06 single point with band energies (8 atoms, 48 k-points, bands at 4 k-points): 94 s on 16 vCPUs (Intel Xeon).", "r²SCAN+rVV10 single point with independent-particle optics (8 atoms, 80 k-points, 89 bands, k·p interpolation between the k-points): 53 s on 4 vCPUs (Intel Xeon).", "r²SCAN+rVV10 single point with independent-particle optics (8 atoms, 80 k-points, 1 k-point for the optics, 31 empty bands): 27 s on 4 vCPUs (Intel Xeon).", "Together these used 30 vCPU-minutes."]}}